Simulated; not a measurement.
{"formula": "Rb2NaCdF6", "space_group": "Fm-3m", "property": "relaxed structure and formation energy", "method": {"name": "r²SCAN", "program": "dft", "known_error": "On oxides and halides in our tests, it missed measured formation enthalpies by 0.07 eV per atom and volumes by 1% on average. Its competing phases and elements may have used any of our builds. Put on one zero, their energies agreed within 0.13 meV per atom in nine of ten, but about one magnetic run in fifty ended in another state."}, "notes": ["The hull is built from a list of measured and predicted phases of these elements, in the same method. Most of those were relaxed by a learned potential and then loosely by DFT, which in a few left the potential's cell as it was.", "The states at the Fermi level are averaged over about 0.1 eV.", "The formation energy is relative to bcc Rb, bcc Na, hcp Cd and F₂ molecules.", "Our list of phases has no other structure of this formula, so none was compared.", "Without a U, r²SCAN can turn an insulating oxide or halide with moments into a metal.", "r²SCAN can give a metal moments that are too large, or that the real one lacks, and can choose the wrong order."], "values": {"formation_energy_eV_per_atom": -2.559, "energy_above_hull_meV_per_atom": 2, "cohesive_energy_eV_per_atom": 3.45, "band_gap_eV": 0.0, "states_at_fermi_level_per_eV_per_atom": 0.61, "unenhanced_sommerfeld_coefficient_mJ_per_K2_per_mol_of_atoms": 1.43, "density_g_per_cm3": 4.24, "volume_Å3_per_atom": 16.46, "magnetic_order": "ferromagnetic", "kind_of_order_is_decided_in_this_method": true, "net_moment_μB_per_formula_unit": 1.0, "dimensions_of_bonding": 3, "is_polar": false, "nearest_neighbours_Å": {"Cd–F": 2.12, "Na–F": 2.23, "Rb–F": 3.08}, "neighbours": {"Rb": "12 F at 3.08 Å [RbF₁₂ cuboctahedron]", "Na": "6 F at 2.23 Å [NaF₆ octahedron]", "Cd": "6 F at 2.12 Å [CdF₆ octahedron]", "F": "1 Cd at 2.12 Å, 1 Na at 2.23 Å and 4 Rb at 3.08 Å"}, "shortest_distances_of_other_pairs_Å": {"Rb–Na": 3.77, "Rb–Cd": 3.77}, "lowest_mixture_of_other_formulas": [{"formula": "Rb4NaCd3F12", "space_group": "Im-3m", "share_of_atoms": 0.667, "formation_energy_eV_per_atom": -2.641, "structure_is_from": "Alexandria"}, {"formula": "RbF2", "space_group": "I4/mmm", "share_of_atoms": 0.2, "formation_energy_eV_per_atom": -2.038, "structure_is_from": "Alexandria"}, {"formula": "NaF", "space_group": "Fm-3m", "share_of_atoms": 0.133, "formation_energy_eV_per_atom": -2.951, "structure_is_from": "the Materials Project"}], "energy_above_that_mixture_meV_per_atom": 2}, "structure": {"cell": {"a": 8.699}, "sites": [["Rb", "8c", 0.25, 0.25, 0.25], ["Na", "4a", 0, 0, 0], ["Cd", "4b", 0.5, 0.5, 0.5], ["F", "24e", 0.2558, 0, 0]], "relaxed_in": "r²SCAN", "before_relaxation": {"source": "a calculated one from the Open Quantum Materials Database", "space_group": "P-1", "cell": {"a": 5.995, "b": 6.018, "c": 6.064, "alpha": 60.97, "beta": 60.73, "gamma": 60.17}, "sites": [["Rb", "2i", 0.2496, 0.2512, 0.2478], ["Na", "1a", 0, 0, 0], ["Cd", "1h", 0.5, 0.5, 0.5], ["F", "2i", 0.226, 0.767, 0.2787], ["F", "2i", 0.2622, 0.712, 0.7824], ["F", "2i", 0.2647, 0.2395, 0.7334]]}}, "notes_on_the_results": {"notes": ["DFT reaches this structure both by itself and after a learned potential has taken the relaxation's first steps. No distortion of lower symmetry was looked for, except any that an order of spins or orbitals brings, so the crystal may be unstable against one.", "The crystal's relaxation began in space group P-1 with 10 atoms in the primitive cell, and ended within 0.03 Å of the higher symmetry of space group Fm-3m.", "Through its 6 F, Na shares corners with 6 Cd. Through its 6 F, Cd shares corners with 6 Na. That count leaves out Rb.", "The relaxed crystal is itself among the listed phases, one from Alexandria."]}, "run_times": {"relaxation_and_ground_state": ["The learned potential PET-MAD, first guess at the structure, which DFT may not use (10 atoms): 14 s on 4 vCPUs (AMD EPYC).", "r²SCAN single point, 2 runs (10 atoms, spin-polarised): 12 s (4×4×4 k-mesh) and 17 s (60 k-points) on 4 vCPUs (Intel Xeon).", "r²SCAN single point, 7 runs (light settings): from 11 s (10 atoms, 192 k-points, spin-polarised) to 45 s (40 atoms, 48 k-points, spin-polarised) on 16 vCPUs (Intel Xeon), summing to 2.7 min.", "r²SCAN relaxation, 8 runs: from 11 s (10 atoms, 6×6×6 k-mesh, 7 steps) to 2.5 min (40 atoms, 128 k-points, spin-polarised, 2 steps) on 16 vCPUs, summing to 8.9 min.", "r²SCAN single point with band energies, 2 runs (10 atoms, 8×8×8 k-mesh, spin-polarised): 19 s (bands at 722 k-points) and 31 s (bands at 7 k-points) on 16 vCPUs.", "Together these used 3.4 vCPU-hours."]}}